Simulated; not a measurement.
{"formula": "Tl2PbNi2O6", "space_group": "C2/m", "property": "band gap", "method": {"name": "HSE06, without phonons or spin–orbit coupling", "program": "dft", "known_error": "In our tests HSE06 left no gap in two magnets that are measured to have one of about 1 eV or more."}, "notes": ["The calculation keeps the crystal's symmetry, so it could miss a gap that needs orbitals or charges to order, or atoms to pair.", "The remaining notes are on the crystal's structure and ground state.", "r²SCAN+U can choose the wrong magnetic order, or give one to a crystal that really has none."], "caution": "The crystal's structure or ground state is in some doubt; see the notes after the results.", "values": {"band_gap_eV": 0.0, "sizes_of_the_largest_moments_within_atomic_spheres_μB": {"Ni": 1.65, "O": 0.14, "Tl": 0.13}}, "structure": {"cell": {"a": 5.487, "b": 9.495, "c": 6.113, "beta": 109.13}, "sites": [["Tl", "4g", 0, 0.171, 0], ["Pb", "2c", 0, 0, 0.5], ["Ni", "4h", 0, 0.3349, 0.5], ["O", "4i", 0.2768, 0, 0.3111], ["O", "8j", 0.2356, 0.1775, 0.6919]], "relaxed_in": "r²SCAN+U (U = 2.4 eV on Ni)", "starting_structure": "a calculated one from the Alexandria database"}, "ground_state": {"method": "r²SCAN+U", "program": "dft", "energy_above_hull_meV_per_atom": 210, "band_gap_eV": 0.0, "band_gap_with_spin_orbit_eV": 0.0, "magnetic_order": "ferromagnetic", "kind_of_order_is_decided_in_this_method": false}, "notes_on_the_results": {"notes": ["Neither spin has a gap at the Fermi level in HSE06.", "The remaining notes are on the crystal's structure and ground state.", "The magnetic order is undecided, since the lowest states are too close to rank with confidence.", "The crystal comes out as a metal with its U, which suits insulators: a U favours moments, and an order of charges or orbitals that would open a gap can be missed."]}, "run_times": {"this_property": ["HSE06 single point with band energies, 2 runs (11 atoms, 100 k-points, bands at 12 k-points, spin-polarised): 68 s each on 16 vCPUs (Intel Xeon).", "PBEsol+U single point, 2 runs (11 atoms, 3×3×3 k-mesh, spin-polarised): 8 to 11 s each on 4 vCPUs (Intel Xeon).", "PBEsol+U search for the lowest filling of the orbitals (11 atoms, 3×3×3 k-mesh, spin-polarised, light settings): 26 s on 4 vCPUs (Intel Xeon).", "Together these used 39 vCPU-minutes."]}}